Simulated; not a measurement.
{"formula": "Sc4CAs", "space_group": "C2/c", "property": "Bader charges", "method": {"name": "r²SCAN, with Bader's analysis of the density", "program": "our DFT code", "known_error": "In our tests on over 100 crystals, our DFT code's and VASP's mean charges of an element differed by 0.01 e in the median, and by about 0.3 e at most, in perchlorates, where our DFT code's match a calculation with all the electrons."}, "notes": ["Sites are numbered by element in the order of the structure's list, and are given only where an element's atoms differ by 0.05 e or more.", "A Bader charge is not an oxidation state: in a salt it's usually smaller, and in an alloy it also counts how the atoms share the space.", "Our own script averages the atoms' charges, and gives any maximum of the density on a bond between two like atoms of a non-metal or metalloid to those atoms.", "Electrons between the atoms, as in an electride, count as an atom's unless the density has a maximum there."], "caution": "The crystal's structure or ground state is in some doubt; see the notes after the results.", "values": {"mean_charges_e": {"Sc": 1.19, "C": -2.48, "As": -2.29}, "charges_of_unlike_sites_e": {"Sc1": 0.95, "Sc2": 1.43}, "mean_basin_volumes_Å3": {"Sc": 15.4, "C": 20.1, "As": 34.3}}, "structure": {"cell": {"a": 7.598, "b": 12.696, "c": 5.88, "beta": 125.11}, "sites": [["Sc", "8f", 0.1415, 0.2031, 0.1576], ["Sc", "8f", 0.2282, 0.0472, 0.7101], ["C", "4e", 0, 0.064, 0.25], ["As", "4e", 0, 0.6168, 0.25]], "relaxed_in": "r²SCAN", "starting_structure": "a calculated one from the Alexandria database"}, "ground_state": {"method": "r²SCAN", "program": "our DFT code", "energy_above_hull_meV_per_atom": 93, "magnetic_order": "ferromagnetic", "kind_of_order_is_decided_in_this_method": false}, "notes_on_the_results": {"notes": ["The remaining notes are on the crystal's structure and ground state.", "The magnetic order is undecided, since a rougher run with opposed spins, which are slight within the atomic spheres, ended near or below parallel spins and wasn't followed up. DFT often gives a metal weak moments that the real one lacks, so this one's may not be real."]}, "run_times": {"this_property": ["Our DFT code, r²SCAN single point with Bader charges (12 atoms, 432 k-points, spin-polarised): 46 s on 16 vCPUs (AMD EPYC)."]}}